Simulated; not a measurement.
{"subject": "Segregation of Mg to the coincidence interface of Ir(111) with β-Si3N4(0001)", "series": ["Guests at the coincidence interface of Ir(111) with β-Si3N4(0001), in which the guest changes", "Mg at the interfaces of Ir (fcc), in which the other material or the faces that meet changes"], "method": "Plane-wave PAW r²SCAN, at a cutoff of 570 eV, with no spin–orbit coupling, zero-point energy or entropy. The periodic cell has 293 sites and one guest for every 1.60 nm² of the interface, 13.6 Å from its images. Its size is fixed, and its second interface, whose atoms are held, is 10.9 Å away across the Ir. The learned potential PET-MAD proposed forms at the interface from 65 starts. r²SCAN relaxed 7 of those forms, mostly the likeliest to be lowest. The perfect crystal, in a cell of 108 sites, was searched likewise. The starts had the guest both on sites and in holes, and an atom that it replaces goes to the perfect crystal. A guest beside a vacancy wasn't tried, and a large one may lie lower there. Nor was it tried on the sites of the Si3N4 or inside that, where it may lie lower. Relaxations ran to 0.015 eV/Å, looser than the program's default, on 2 k-points with a Gaussian smearing of 0.25 eV. Each energy is a single point on 16 k-points, at a smearing of 0.15 eV, with a search for lower electronic states, extrapolated to no smearing. In those the program solves a few k-points and interpolates to the rest, which isn't its default, and the search's trials take a coarser mesh. The other cells' meshes are about as dense. The other methods are such single points on r²SCAN's lowest structures, scaled to their own volume of Ir: PBEsol (480 eV, lengths × 0.9959) and RPBE (480 eV, lengths × 1.011). Neighbours are an element's atoms up to 1.25 times as far as its nearest. A segregation energy is a form's energy less that of the guest's lowest form in the perfect crystal, so a negative one means that the interface binds it. Whether the guest would dissolve or precipitate isn't tested.", "known_errors": "In our tests on 6 cases at interfaces, twice the area moved the lowest segregation energy by 0.04 eV on average (8% of the mean size, and at most 0.11 eV), and the change in the work of separation by 0.07 eV on average (8% of the mean size, and at most 0.18 eV). Harder searches on other potentials found a form over 0.05 eV lower, in the bulk or at the interface, in none of 20 random cases, and on the faces in 4 of 20. None of those tests had a compound wire or SiO2. ", "lab_check": "Too few measurements could be compared to pass or fail our segregation energies at interfaces. Against the only one, a loosely measured enthalpy at Al's interface with Al₂O₃, r²SCAN bound the guest too weakly, by 57% of the measured size.", "clean_interface": {"method": "r²SCAN", "surface_cells_of_wire_and_partner": [25, 3], "angle_between_their_shortest_lattice_vectors_deg": 30.0, "wire_strain_percent": 0, "partner_principal_strains_percent": [3.2, 3.2], "wire_thickness_A": 10.9, "partner_thickness_A": 12.0, "wire_atoms_in_a_full_layer": 25, "wire_atoms_added_at_the_interface": 0, "wires_outer_layers": [{"atoms": 25, "spacing_from_the_partners_first_layer_A": 2.03}], "pairs_across_the_interface": {"Ir-N": {"shortest_A": 2.04, "within_2.54_A": {"pairs_per_nm2": 9.4, "mean_A": 2.15}}, "Ir-Si": {"shortest_A": 2.26, "within_3.02_A": {"pairs_per_nm2": 13.7, "mean_A": 2.55}}}, "work_of_separation_J_m2": 2.36, "work_of_parting_one_layer_within_the_wire_J_m2": 4.24, "found_by": "learned potentials' searches over translations and the number of the wire's atoms, with the lowest forms relaxed in r²SCAN. The orientation and termination were chosen, and the interface was kept sharp."}, "in_the_perfect_crystal": [{"form": "in place of Ir", "r²SCAN": {"site_without_the_guest": {"neighbours": "12 Ir at a mean 2.72 Å", "Voronoi_volume_A3": 14.2}, "guest_to_neighbours_A": {"Ir": [2.73, 2.73, 2.73, 2.73, 2.73, 2.73, 2.73, 2.73, 2.73, 2.73, 2.73, 2.73]}, "guest_Voronoi_volume_A3": 14.4, "largest_move_of_the_host_A": 0.02, "guest_Bader_charge_e": 1.64, "guest_Hirshfeld_moment_muB": 0.0}, "PBEsol": {"guest_Hirshfeld_moment_muB": 0.0}, "RPBE": {"guest_Hirshfeld_moment_muB": 0.0}}], "at_the_interface": [{"form": "interstitial, 1.7 Å from the plane, towards the Si3N4", "such_places_per_nm2": 0.62, "r²SCAN": {"nearest_site_of_the_clean_cell_A": 2.25, "guest_to_neighbours_A": {"N": [2.1, 2.12, 2.12, 2.61], "Si": [2.83, 2.85, 2.85, 2.87, 2.88, 2.89, 3.52, 3.53]}, "guest_Voronoi_volume_A3": 13.9, "largest_move_of_the_host_A": 0.56, "guest_Bader_charge_e": 1.73, "guest_Hirshfeld_moment_muB": 0.0, "segregation_energy_eV": -1.62}, "PBEsol": {"guest_Hirshfeld_moment_muB": 0.0}, "RPBE": {"guest_Hirshfeld_moment_muB": 0.0}}, {"form": "interstitial, 1.5 Å from the plane, towards the Si3N4", "such_places_per_nm2": 0.62, "r²SCAN": {"nearest_site_of_the_clean_cell_A": 2.37, "guest_to_neighbours_A": {"N": [2.2, 2.37, 2.48, 2.59, 2.68], "Ir": [2.68, 3.34], "Si": [2.77, 2.91, 2.95, 3.01, 3.16]}, "guest_Voronoi_volume_A3": 15.8, "largest_move_of_the_host_A": 0.18, "guest_Bader_charge_e": 1.71, "guest_Hirshfeld_moment_muB": 0.0, "segregation_energy_eV": -1.26}}, {"form": "in place of Ir, 0.2 Å from the plane", "such_places_per_nm2": 0.62, "r²SCAN": {"site_without_the_guest": {"neighbours": "9 Ir at a mean 2.69 Å and 4 N at a mean 3.49 Å", "Voronoi_volume_A3": 16.5}, "guest_off_that_site_A": 0.95, "guest_to_neighbours_A": {"N": [2.29, 2.48], "Ir": [2.71, 2.77, 2.86, 2.88, 2.93, 3.0], "Si": [2.91, 3.16, 3.3, 3.55, 3.6]}, "guest_Voronoi_volume_A3": 16.8, "largest_move_of_the_host_A": 0.21, "guest_Bader_charge_e": 1.67, "guest_Hirshfeld_moment_muB": 0.0, "segregation_energy_eV": -1.25}}, {"form": "in place of Ir, 0.4 Å from the plane", "such_places_per_nm2": 0.62, "r²SCAN": {"site_without_the_guest": {"neighbours": "1 N at a mean 2.37 Å and 9 Ir at a mean 2.74 Å", "Voronoi_volume_A3": 15.5}, "guest_off_that_site_A": 0.6, "guest_to_neighbours_A": {"N": [2.16], "Ir": [2.71, 2.72, 2.82, 2.83, 2.89, 2.99, 3.23, 3.26, 3.27]}, "guest_Voronoi_volume_A3": 16.5, "largest_move_of_the_host_A": 0.17, "guest_Bader_charge_e": 1.67, "guest_Hirshfeld_moment_muB": 0.0, "segregation_energy_eV": -1.22}}, {"form": "in place of Ir, 0.2 Å from the plane", "such_places_per_nm2": 0.62, "r²SCAN": {"site_without_the_guest": {"neighbours": "9 Ir at a mean 2.69 Å, 4 N at a mean 3.37 Å and 5 Si at a mean 3.89 Å", "Voronoi_volume_A3": 16.2}, "guest_off_that_site_A": 0.95, "guest_to_neighbours_A": {"N": [2.35, 2.5, 2.84], "Ir": [2.68, 2.75, 2.79, 2.89, 2.95, 2.98], "Si": [2.96, 3.02, 3.07, 3.58, 3.6]}, "guest_Voronoi_volume_A3": 16.1, "largest_move_of_the_host_A": 0.21, "guest_Bader_charge_e": 1.68, "guest_Hirshfeld_moment_muB": 0.0, "segregation_energy_eV": -1.21}}, {"form": "in place of Ir, on the plane (the roomiest site)", "such_places_per_nm2": 0.62, "r²SCAN": {"site_without_the_guest": {"neighbours": "9 Ir at a mean 2.67 Å, 3 N at a mean 3.32 Å and 2 Si at a mean 3.48 Å", "Voronoi_volume_A3": 16.7}, "guest_off_that_site_A": 1.19, "guest_to_neighbours_A": {"N": [2.22, 2.52], "Ir": [2.75, 2.77, 2.79, 2.8, 3.08, 3.11], "Si": [2.88, 2.92, 3.39]}, "guest_Voronoi_volume_A3": 17.8, "largest_move_of_the_host_A": 0.24, "guest_Bader_charge_e": 1.68, "guest_Hirshfeld_moment_muB": 0.0, "segregation_energy_eV": -1.19}}, {"form": "in place of Ir, 1.3 Å from the plane (the tightest site)", "such_places_per_nm2": 0.62, "r²SCAN": {"site_without_the_guest": {"neighbours": "1 Si at a mean 2.26 Å, 9 Ir at a mean 2.67 Å and 2 N at a mean 2.92 Å", "Voronoi_volume_A3": 13.4}, "guest_to_neighbours_A": {"Si": [2.41], "Ir": [2.55, 2.59, 2.61, 2.62, 2.62, 2.67, 2.68, 2.87, 2.91], "N": [2.57, 2.68]}, "guest_Voronoi_volume_A3": 13.2, "largest_move_of_the_host_A": 0.5, "guest_Bader_charge_e": 1.63, "guest_Hirshfeld_moment_muB": 0.0, "segregation_energy_eV": 0.46}}], "lowest_form": {"segregation_energy_eV": {"r²SCAN": -1.62, "PBEsol": -1.66, "RPBE": -1.28}, "agreement": "The methods agree on the sign. In r²SCAN, PBEsol and RPBE the interface binds the guest. They span 0.38 eV, or 23% of the largest."}, "cohesion": {"method": "The cell is parted between its two materials by 13 Å of vacuum, with a dipole correction, and relaxed. The change in the work of separation is the guest's energy on the faces less that in its lowest form at the interface (Rice and Wang's measure), so a positive one strengthens it and a negative one embrittles it. This is ideal brittle parting, with no plasticity, and it matters only as far as the guest gathers there. r²SCAN relaxed 7 of the potential's forms on the faces. The two materials stay joined at the cell's second interface.", "lab_check": "This sort missed its lab check, of the sign of a guest's effect on adhesion. With the guest in the lowest form that counted on either face, r²SCAN (in some cases r²SCAN+rVV10) had the right sign in 12 of 13 cases where it lowers a measured adhesion, and in 6 of 11 where it raises one (3 of 11 before we found values on oxides' faces unsound, and stopped counting them). With the guest kept on the wire's face those were 9 of 13 and 9 of 11. Most of the measurements are loose, and a bare face can be far more reactive than a real one.", "doubts": ["Some of these results are doubtful; see the notes after them."], "with_the_guest_on_the_face_of_the_wire": {"form": "in place of Ir, 0.5 Å beyond the outermost plane of the face of Ir", "r²SCAN": {"site_without_the_guest": {"neighbours": "9 Ir at a mean 2.70 Å"}, "guest_off_that_site_A": 0.48, "guest_to_neighbours_A": {"Ir": [2.81, 2.81, 2.81, 2.81, 2.82, 2.82, 3.03, 3.04, 3.05]}, "largest_move_of_the_host_A": 0.06, "guest_Bader_charge_e": 1.61, "guest_Hirshfeld_moment_muB": 0.0, "change_in_work_function_eV": -0.13, "segregation_energy_eV": -0.81}, "PBEsol": {"guest_Hirshfeld_moment_muB": 0.0}, "RPBE": {"guest_Hirshfeld_moment_muB": 0.0}, "change_in_work_of_separation_eV_per_guest": {"r²SCAN": 0.81, "PBEsol": 0.75, "RPBE": 0.56}, "at_this_coverage": {"r²SCAN": {"J_m2": 0.08, "percent_of_the_clean_work": 3.4}}, "agreement": "The methods agree on the sign. In r²SCAN, PBEsol and RPBE it raises the work of this parting, which isn't the easiest. They span 0.25 eV, or 31% of the largest."}, "with_the_guest_on_the_face_of_the_other_material": {"form": "added, 0.2 Å beneath the outermost plane of the face of Si3N4", "r²SCAN": {"guest_to_neighbours_A": {"N": [2.12, 2.12, 2.18], "Si": [2.73, 2.74, 2.94, 3.06, 3.09, 3.11]}, "largest_move_of_the_host_A": 0.44, "guest_Bader_charge_e": 1.71, "guest_Hirshfeld_moment_muB": 0.07, "change_in_work_function_eV": -0.2, "segregation_energy_eV": -0.94}, "PBEsol": {"guest_Hirshfeld_moment_muB": 0.08}, "RPBE": {"guest_Hirshfeld_moment_muB": 0.07}, "change_in_work_of_separation_eV_per_guest": {"r²SCAN": 0.68, "PBEsol": 0.75, "RPBE": 0.73}, "at_this_coverage": {"r²SCAN": {"J_m2": 0.07, "percent_of_the_clean_work": 2.9}}, "agreement": "The methods agree on the sign. In r²SCAN, PBEsol and RPBE it raises the work of separation of the interface. They span 0.07 eV, or 9% of the largest."}, "notes_on_the_results": {"doubts": ["So its faces are metastable, and the value of a guest that disturbs them is unsure by up to about 0.8 eV.", "The bare Si3N4 is rough and soft. "]}}, "structure": {"about": "The lowest form at the interface, relaxed in r²SCAN, in Å, from the guest outwards. The interface is normal to z.", "cell": [[13.593, 0.0, 0.0], [-6.797, 11.772, 0.0], [-0.662, -0.207, 22.904]], "atoms": "Mg 0.00 0.00 0.00; N 1.69 1.09 -0.59; N -1.78 0.99 -0.57; N 0.12 -2.04 -0.57; N -2.05 -1.41 0.80; N -0.13 2.52 0.80; N 2.29 -1.11 0.77; Si -2.74 0.22 0.66; Si -1.59 -2.26 -0.67; Si 2.74 -0.29 -0.73; Si 1.60 2.29 0.67; Si -1.09 2.58 -0.68; Si 1.26 -2.51 0.67; Ir -0.08 -1.49 -2.68; Ir 1.27 0.99 -2.70; N -2.19 1.03 2.14; Ir -1.57 0.87 -2.68; N 0.26 -2.49 2.14; N 2.10 1.41 2.12; Si -1.17 2.50 2.18; Si -1.50 -2.33 2.18; Si 2.85 -0.21 2.14; Ir 2.57 -1.40 -2.81; Ir -2.90 -1.46 -2.49; Ir -0.12 3.21 -2.75; N -0.16 2.45 3.60; N -1.97 -1.46 3.60; N 2.32 -1.07 3.56; N -1.91 -3.98 -0.66; Si -2.70 0.16 3.56; N 4.43 0.17 -0.67; N -4.47 0.03 0.51; N -2.32 3.83 -0.64; Si 1.61 2.29 3.56; Si 1.29 -2.51 3.57; N 2.31 3.88 0.59; N 2.27 -3.92 0.62; Ir 1.26 -3.78 -2.84; Ir 4.02 0.86 -2.77; N -2.22 3.91 2.12; N -2.21 -3.95 2.10; Ir -1.56 -3.82 -2.81; Ir 2.56 3.28 -2.84; N 4.61 -0.02 2.05; Ir -1.52 -0.66 -4.84; Ir 1.20 -0.62 -4.94; Ir -2.80 3.35 -2.74; Ir -4.19 0.94 -2.85; N -4.54 -2.16 -1.19; Ir -0.16 1.70 -4.92; N -4.55 2.84 0.71; N 0.23 5.38 -0.64; N 4.54 -2.90 -0.68; Si -5.17 -1.59 0.47; N 4.79 2.60 0.71; Si 1.25 5.31 0.70; N -0.08 -5.48 0.78; N -2.18 1.01 5.00; Si 4.05 -3.78 0.67; N 2.10 1.41 4.98; N 0.29 -2.49 5.01; Si -4.15 3.72 -0.73; Si 5.27 1.81 -0.77; Si -0.91 -5.50 -0.71; N -4.46 -0.03 3.50; N -4.71 -2.49 1.97; Si 5.46 -1.43 -0.74; Si -1.15 2.46 5.04; Si -1.49 5.49 -0.68; Si -1.48 -2.33 5.04; Si 2.85 -0.21 4.99; N 2.33 3.91 3.55; N 0.27 5.35 2.15; Ir -0.17 -2.99 -4.95; Si -5.58 1.41 0.60; N 2.33 -3.95 3.55; Si 4.02 4.16 0.71; N 4.60 -2.91 2.11; Ir 2.59 1.70 -4.95; Si 1.67 -5.56 0.69; Si -3.99 3.71 2.13; Si -1.15 -5.39 2.16; Si 5.32 1.63 2.09; Ir 3.98 -3.62 -2.60; Ir -2.84 1.74 -4.96; Si -3.47 -4.92 -0.67; Si -3.98 -4.12 2.10; Si -1.50 5.53 2.16; Si 5.66 -1.48 2.06; Ir 1.08 5.57 -2.59; Ir -4.37 -3.82 -2.51; Ir 5.42 -1.41 -3.00; Ir 2.57 -2.99 -5.00; Ir -5.53 -1.43 -2.82; N -4.47 2.85 3.57; Ir 3.93 -0.65 -5.04; Si -5.18 -1.65 3.47; Ir -2.89 -2.99 -4.97; N -0.16 -5.40 3.60; N 4.84 2.47 3.55; Ir 1.20 4.09 -4.97; Si 1.29 5.36 3.56; Ir -4.21 -0.62 -5.02; Si 4.10 -3.76 3.55; Ir -1.50 4.09 -5.01; Ir -1.56 5.77 -2.93; Si -5.51 1.41 3.52; N -2.19 3.89 5.04; N -2.19 -3.95 5.03; N 4.61 -0.03 4.95; Si 4.10 4.09 3.59; Si 1.62 -5.57 3.57; N 6.64 -1.48 0.58; N -6.70 1.31 -0.67; N -1.97 -1.47 6.46; N 2.34 -1.08 6.41; N -0.15 2.44 6.47; Si -2.68 0.15 6.43; N -6.52 1.43 2.10; Si 1.62 2.28 6.42; Ir -5.53 3.31 -2.75; Si 1.29 -2.50 6.44; N -4.50 5.38 -0.64; Ir -0.17 0.15 -7.15; N 4.78 -5.38 0.73; N -4.69 -2.52 4.94; N 0.30 5.36 5.00; Ir -6.78 0.93 -2.74; Si -3.96 3.71 5.02; N 4.62 -2.92 4.98; Ir 1.22 -5.34 -4.98; N -4.67 5.34 2.15; Si -1.14 -5.38 5.04; Si 5.33 1.59 4.98; Ir -1.54 -5.36 -4.98; Ir 5.30 1.73 -5.00; Ir 3.91 4.08 -4.99; Si -3.96 -4.13 5.00; Si -1.47 5.52 5.03; Ir 1.21 -2.19 -7.20; Ir -1.51 -2.19 -7.15; Ir -4.27 5.73 -2.69; Ir 2.55 0.16 -7.19; N 6.65 -1.49 3.50; Si 5.66 -1.47 4.95; Ir 1.19 2.51 -7.16; Ir -5.57 1.74 -4.99; Ir -4.22 4.09 -4.96; Ir -2.85 0.15 -7.18; Ir -1.51 2.49 -7.19; N -4.45 -0.04 6.44; Ir 5.28 -3.00 -5.06; N 2.35 3.90 6.47; N 2.34 -3.96 6.46; N 4.83 -5.38 3.59; Ir 6.62 -3.80 -2.88; N 2.13 1.37 7.80; N -2.23 1.10 7.83; N 0.27 -2.41 7.88; Ir 3.87 -5.30 -4.99; N -6.49 1.42 4.97; Si 2.90 -0.20 7.83; N -4.45 2.86 6.46; Si -1.14 2.48 7.94; Si -5.18 -1.67 6.40; N 4.85 2.45 6.41; Ir 6.72 -0.57 -5.03; N -0.14 -5.38 6.46; Si -1.51 -2.30 7.95; Si 1.30 5.34 6.43; Ir -0.16 -4.56 -7.17; Si 4.11 -3.78 6.41; Ir 3.92 -2.19 -7.22; Si -5.48 1.41 6.40; Ir 3.92 2.51 -7.20; Ir -4.23 -2.19 -7.20; Si 1.62 -5.59 6.44; N -4.70 5.32 5.00; Si 4.14 4.08 6.46; Ir -0.14 4.86 -7.20; Ir -4.22 2.53 -7.17; Ir 5.27 0.17 -7.18; Ir 2.55 -4.56 -7.24; Ir -2.89 -4.54 -7.16; N 4.63 -0.04 7.79; Ir 2.56 4.88 -7.20; Ir -5.58 0.17 -7.24; Ir -2.88 4.88 -7.19; N -2.18 3.89 8.05; N -2.18 -3.96 8.02; Ir -8.28 3.24 -2.77; N 6.66 -1.48 6.38; Ir -6.94 5.64 -2.78; N 0.26 5.24 7.84; Ir -0.14 -1.40 -9.37; Ir -6.94 4.08 -4.99; Ir 1.18 0.94 -9.37; N -2.10 -1.29 9.19; N 4.65 -2.90 7.80; N -4.74 -2.61 7.85; Si -3.92 3.69 7.94; Si 5.35 1.53 7.83; N 2.48 -1.04 9.24; Si 1.30 -2.28 9.27; Si -2.85 0.24 9.21; N -0.05 2.47 9.33; Si 1.70 2.17 9.27; Si -1.08 -5.37 7.97; Ir -1.51 0.98 -9.53; N 4.85 -5.40 6.47; Si 5.62 -1.46 7.81; Si -1.49 5.49 7.94; Si -3.95 -4.21 7.94; Ir 2.57 -1.43 -9.43; Ir 6.66 -5.33 -5.04; Ir 8.00 -2.98 -5.03; Ir -2.85 -1.37 -9.41; Ir -0.15 3.30 -9.38; Ir 5.30 -4.56 -7.22; Ir 6.64 -2.19 -7.23; Ir -1.52 -3.76 -9.35; N 2.35 -3.76 9.21; Ir 1.21 -3.79 -9.41; Ir 2.53 3.29 -9.34; N -6.51 1.42 7.79; N 2.53 3.78 9.21; Ir 3.97 0.92 -9.43; N -4.62 -0.13 9.20; Ir -4.21 0.99 -9.36; Ir -6.94 2.52 -7.20; Ir -2.87 3.31 -9.36; Ir -5.60 4.89 -7.18; N 9.13 -5.07 0.74; N -9.01 4.97 2.17; N -4.57 5.32 7.84; Si 1.33 5.13 9.21; N 0.09 -5.37 9.21; N 4.82 2.31 9.24; N -9.24 5.37 -0.53; N -4.48 2.76 9.33; Si 4.17 -3.67 9.26; Si -5.35 -1.78 9.24; Ir 3.94 -3.79 -9.37; Si 1.79 -5.47 9.22; Ir 5.28 -1.35 -9.44; Si -5.60 1.40 9.26; N 9.10 -4.96 3.55; Ir -4.25 -3.74 -9.40; Ir -5.58 -1.38 -9.43; Ir -1.51 5.65 -9.39; Ir 1.18 5.64 -9.54; Ir -0.73 1.54 11.18; Ir 0.54 -0.87 11.32; N -8.97 4.94 5.02; Ir -5.58 3.32 -9.39; N 6.57 -1.41 9.23; Ir -9.67 5.51 -2.70; Ir -2.10 -0.91 11.26; Ir 3.24 -0.83 11.17; Ir 1.91 1.48 11.43; Ir 8.03 -4.55 -7.20; Ir -3.42 1.62 11.12; N 4.78 -5.33 9.33; Ir -6.99 0.93 -9.42; Ir 9.32 -5.34 -4.82; Ir 0.40 3.94 11.10; Ir -4.21 5.64 -9.53; Ir -0.84 -3.21 11.39; Ir 1.93 -3.30 11.31; Ir -8.34 4.86 -7.20; Ir 6.65 -3.77 -9.40; Ir 4.61 1.54 11.17; Ir -2.18 3.88 11.37; N 9.14 -5.01 6.43; Ir -4.81 -0.73 11.30; Ir -3.51 -3.17 11.38; Ir 3.13 3.91 11.32; Ir 0.42 -5.56 11.26; Ir 5.98 -0.83 11.17; Ir 4.64 -3.13 11.41; Ir -4.93 3.80 11.20; N -8.85 4.91 7.89; Ir -2.21 -5.51 11.39; Ir 3.27 -5.69 11.12; Ir -6.96 5.63 -9.39; Ir -8.34 3.30 -9.42; Ir -6.31 1.53 11.41; Si -9.26 3.96 9.28; Ir 5.92 -5.46 11.19; Ir 7.37 -3.15 11.30; N 9.06 -5.22 9.19; Ir -7.67 3.90 11.32; Ir -9.71 5.66 -9.39; Ir 8.72 -5.42 11.26"}, "run_times": ["relaxations with the learned potential PET-MAD, which propose the guest's sites, 3 runs (108 to 293 atoms): 93 to 777 s each on 16 vCPUs (AMD EPYC).", "r²SCAN relaxation, 3 runs (108 to 109 atoms): 135 to 488 s each on 8 vCPUs (AMD EPYC).", "r²SCAN single point, with a search for lower electronic states, in the DFT code, 2 runs (108 atoms): 302 to 564 s each on 16 vCPUs (AMD EPYC).", "PBEsol stresses of the perfect crystal, for its lattice, in the DFT code (1 atoms): 5 s on 16 vCPUs (AMD EPYC).", "PBEsol single point, with a search for lower electronic states, in the DFT code (108 atoms): 175 s on 16 vCPUs (AMD EPYC).", "PBEsol single point, with a search for lower electronic states, in the DFT code, 3 runs (108 to 293 atoms): 21 to 77 s each on one H200.", "RPBE stresses of the perfect crystal, for its lattice, in the DFT code (1 atoms): 5 s on 16 vCPUs (AMD EPYC).", "RPBE single point, with a search for lower electronic states, in the DFT code (108 atoms): 202 s on 16 vCPUs (AMD EPYC).", "RPBE single point, with a search for lower electronic states, in the DFT code, 3 runs (108 to 293 atoms): 22 to 73 s each on one H200.", "r²SCAN relaxation, 2 runs (293 atoms): 17 to 26 s each on one H200.", "r²SCAN relaxation, 9 runs (293 to 294 atoms): 459 to 1,725 s each on 16 vCPUs (AMD EPYC, Intel Xeon, Intel Xeon 6975P-C).", "r²SCAN single point, with a search for lower electronic states, in the DFT code, 2 runs (293 atoms): 103 to 166 s each on one H200.", "r²SCAN single point, with a search for lower electronic states, in the DFT code, 7 runs (293 to 294 atoms): 1,443 to 2,530 s each on 32 vCPUs (AMD EPYC, Intel Xeon).", "PBEsol single point, with a search for lower electronic states, in the DFT code, 4 runs (293 to 294 atoms): 52 to 141 s each on one H100.", "RPBE single point, with a search for lower electronic states, in the DFT code, 4 runs (293 to 294 atoms): 48 to 115 s each on one H100.", "r²SCAN relaxation, 4 runs (292 atoms): 361 to 1,212 s each on 32 vCPUs (Intel Xeon 6975P-C, Intel Xeon Platinum 8259CL).", "r²SCAN relaxation, 10 runs (293 to 294 atoms): 24 to 68 s each on one H100.", "r²SCAN single point, with a search for lower electronic states, in the DFT code, 3 runs (293 to 294 atoms): 164 to 228 s each on one H100."]}